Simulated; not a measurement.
{"formula": "La2Co2Al", "space_group": "C2/c", "property": "orbital make-up of the electronic states", "method": {"name": "r²SCAN, with Löwdin's projections of the states", "program": "our DFT code", "known_error": "In our tests on 61 crystals, our DFT code and VASP agreed within 0.05 eV on a centre and 1 point on a share nine times in ten, but another choice of orbitals often changes a share by 10 to 60% of itself, and typically moves a centre by 0.1 eV, or by 0.3 for an early metal's d and 0.7 for a metal's p."}, "notes": ["Our DFT code projects the states on free atoms' orbitals, made orthogonal by Löwdin's method, and our own script averages over energy, so counts and shares are approximate.", "A shell's centre is the mean energy of the middle 80% of its filled states, over all its element's atoms, and its marks are the means around their 10% and 90% points. Its count includes its share of the bonds, so a formally empty shell has one too.", "Energies are from the Fermi level, and states are counted down to −12 eV, or −17 for La 5d and Al 3p. A shell may have gaps between its marks, so its centre is a mean and needn't be a level. Weight in a distant band can pull a mark far out, and the centre too.", "Densities of states are of both spins, and are converged to about 5%, except beside narrow peaks and in dips. Those at the Fermi level are averaged over about 0.1 eV, so beside a steep edge they take in its tail.", "The rest of the states lies in shells that aren't named, such as most elements' outer s, or in no orbital, as between the atoms. Most metals' empty p shells aren't projected on, so their neighbours' counts and shares take in part of that weight.", "The d shell of La is wide enough to take in part of the neighbours' states, so its weight in the filled states and at the Fermi level can be too high.", "The f shell of La is empty in the free atom, so its count is mixed in from other states, and its weight in the filled states and at the Fermi level depends much on the projection.", "The remaining notes are on the crystal's structure and ground state.", "r²SCAN puts the magnetic metals Cr, Fe and Co too low in energy beside many of their compounds, so one that has been made can seem unstable, most of all where that element is among its competing phases.", "r²SCAN can give a metal moments that are too large, or that the real one lacks, and can choose the wrong order."], "caution": "The crystal's structure or ground state is in some doubt; see the notes after the results.", "values": {"filled_shells": {"La 5d": {"electrons_per_atom": 2.4, "centre_eV": -2.03, "lower_mark_eV": -4.7, "upper_mark_eV": -0.4}, "La 4f": {"electrons_per_atom": 0.2, "centre_eV": -1.32, "lower_mark_eV": -2.9, "upper_mark_eV": -0.3}, "Co 3d": {"electrons_per_atom": 7.9, "centre_eV": -1.68, "lower_mark_eV": -2.8, "upper_mark_eV": -0.6}, "Al 3p": {"electrons_per_atom": 2.2, "centre_eV": -2.07, "lower_mark_eV": -4.5, "upper_mark_eV": -0.4}}, "states_at_the_fermi_level_per_eV_per_atom": 0.69, "mean_states_per_eV_per_atom_in_ranges_from_the_fermi_level": {"−1.5 to 0 eV": 1.37, "−0.3 to 0 eV": 0.81, "0 to 0.3 eV": 0.64, "0 to 1.5 eV": 1.02}, "shares_at_the_fermi_level_percent": {"Co 3d": 40, "La 5d": 31, "Al 3p": 14, "La 4f": 4, "the rest": 11}, "states_at_the_fermi_level_per_eV_per_atom_of_its_element": {"La 5d": 0.53, "La 4f": 0.075, "Co 3d": 0.7, "Al 3p": 0.48}}, "structure": {"cell": {"a": 9.517, "b": 5.791, "c": 7.835, "beta": 105.07}, "sites": [["La", "8f", 0.1448, 0.1465, 0.1481], ["Co", "8f", 0.1439, 0.3515, 0.5105], ["Al", "4e", 0, 0.6174, 0.25]], "relaxed_in": "r²SCAN", "starting_structure": "a calculated one from the Alexandria database"}, "ground_state": {"method": "r²SCAN", "program": "our DFT code", "energy_above_hull_meV_per_atom": 117, "magnetic_order": "antiferromagnetic"}, "notes_on_the_results": {"notes": ["Within 1.5 eV of the Fermi level the density of states, per eV and atom and averaged over about 0.1 eV, is highest (2.30) at −1.45 eV. It stays above half of that from −2.73 to −0.58 eV, which reaches beyond those 1.5 eV. Within 1.5 eV of the Fermi level it is lowest (0.65) at +0.10 eV.", "The remaining notes are on the crystal's structure and ground state.", "Learned potentials relaxed some other structures of this formula and put them higher, and DFT didn't calculate them, so one may still be lower."]}, "run_times": {"this_property": ["Our DFT code, r²SCAN single point with density of states (20 atoms, 120 k-points, 756-point k-mesh for the density of states, spin-polarised): 8.0 min on 16 vCPUs (AMD EPYC)."]}}